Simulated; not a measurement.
{"formula": "WMoS4", "space_group": "P-3m1", "property": "surface energy and band edges", "of": {"face": "(0 0 0 1)", "termination": "S, with Mo at 1.56 Å, S at 3.11 Å, S at 6.23 Å and W at 7.79 Å beneath it as cut"}, "method": {"name": "r²SCAN+rVV10 on a slab, with HSE06 for the band edges that are marked so", "program": "dft", "known_error": "In our tests on ten faces, ionisation energies were on average 0.4 eV off in HSE06 and 0.8 in r²SCAN, and up to 1.1 and 1.7 too low (MgO), and seven faces' affinities 0.3 and 0.4 eV off on average, and up to 0.9 and 1.2; the surface energy is untested."}, "notes": ["Layers, chains or molecules can stay where the learned potential left them, with forces under the limit, so the outer atoms' moves are unsure.", "The cut breaks no bond between nearest neighbours.", "The slab is bare and stoichiometric. A learned potential (PET-OMat) chose its cut and starting positions, from which r²SCAN+rVV10 relaxed it, with its middle held. A reconstruction may have been missed.", "The values leave out spin–orbit coupling."], "caution": "The crystal's structure or ground state is in some doubt; see the notes after the results.", "values": {"surface_energy_J_per_m2": 0.2, "cleavage_energy_meV_per_A2": 24.7, "ionisation_energy_eV": 5.38, "electron_affinity_eV": 4.4, "ionisation_energy_hse06_eV": 5.57, "electron_affinity_hse06_eV": 4.22, "gap_at_face_eV": 0.98, "tensile_surface_stress_averaged_over_directions_N_per_m": 0.0, "outer_atoms_move_out_from_slab_middle_A": {"S": 0.0}}, "structure": {"cell": {"a": 3.172, "c": 24.925}, "sites": [["W", "2d", "1/3", "2/3", 0.1253], ["Mo", "2d", "1/3", "2/3", 0.6247], ["S", "2d", "1/3", "2/3", 0.3128], ["S", "2d", "1/3", "2/3", 0.4377], ["S", "2d", "1/3", "2/3", 0.8121], ["S", "2d", "1/3", "2/3", 0.9374]], "relaxed_in": "r²SCAN+rVV10", "starting_structure": "a calculated one from the Alexandria database", "slab": {"atoms": 24, "thickness_A": 49.9, "surface_cell": {"a": 3.17, "b": 3.17, "gamma": 120.0}}}, "ground_state": {"method": "r²SCAN+rVV10", "program": "dft", "energy_above_hull_meV_per_atom": 0, "magnetic_order": "none"}, "notes_on_the_results": {"notes": ["Another cut of this face gives 0.2 J/m².", "The remaining notes are on the crystal's structure and ground state.", "The crystal's relaxation moved far from the starting structure.", "At its size, the gap in r²SCAN+rVV10 is typically 20 to 40% too narrow, by our tests, and can be under half the real one."]}, "run_times": {"this_property": ["The learned potential PET-OMat, first guess at the structure, which DFT may not use (12 atoms): 10 s on 4 vCPUs (Intel Xeon).", "The learned potential PET-OMat, screening and relaxations of candidate slabs (at most 128 atoms, 15 faces): 6.5 min on 16 vCPUs (AMD EPYC).", "r²SCAN+rVV10 relaxation in a fixed cell, 4 runs (49 k-points, cell with vacuum, 2 steps): from 7 s (12 atoms) to 8 s (24 atoms) on 16 vCPUs (AMD EPYC), summing to 29 s.", "r²SCAN+rVV10 single point, 5 runs (12 atoms): from 8 s (81 k-points, cell with vacuum) to 16 s (36 k-points, cell with vacuum) on 4 vCPUs, summing to 57 s.", "r²SCAN+rVV10 single point, 2 runs (24 atoms, 81 k-points, cell with vacuum): 8 s each on 16 vCPUs (AMD EPYC).", "r²SCAN+rVV10 single point with band energies, 2 runs (24 atoms, 81 k-points, bands at 19 k-points, cell with vacuum): 14 to 15 s each on 16 vCPUs (AMD EPYC).", "r²SCAN+rVV10 single point with band energies (12 atoms, 144 k-points, bands at 1 k-point): 20 s on 4 vCPUs (Intel Xeon).", "HSE06 single point with band energies (12 atoms, 144 k-points, bands at 1 k-point): 35 s on 16 vCPUs (AMD EPYC).", "HSE06 single point, 3 runs (12 atoms): from 23 s (36 k-points, cell with vacuum) to 60 s (144 k-points) on 16 vCPUs (AMD EPYC), summing to 1.8 min.", "Together these used 2.8 vCPU-hours.", "These runs were for 2 cuts of its faces together."]}}